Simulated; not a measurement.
{"formula": "Sr2Ni3", "space_group": "Cmce", "property": "optical response and colour of a metal", "method": {"name": "r²SCAN", "program": "dft", "known_error": "In our tests on 21 metals, its reflectance near 633 nm missed the measured one by 4 percentage points in the median, but by 19 to 28 in copper, TiN and AuAl₂, and in an earlier test by 38 in VN."}, "notes": ["The spectrum is that of independent particles, without local fields or spin–orbit coupling. The free electrons' damping isn't calculated, but taken as 0.1 eV. The transitions between bands are smeared by 0.1 eV, and their lifetimes, which would smooth peaks and dips, are left out.", "A reflectance is a flat surface's at normal incidence, and the colour is that of its mirror reflection in daylight. They and ε are means over polarisations. The film is free-standing and has that mean ε, and the sunlight is AM1.5G. The sphere is far smaller than the wavelength, and a value for a range is a mean over photon energy.", "The lowest plasmon is taken as the first energy at which ε₁ rises through zero with an ε₂ under 2, or under 5 if that zero is sharp. The strongest peak of energy loss can lie far higher. Over 8 eV ε₁ often grazes zero, so the plasmon can be many eV wide, and another zero could have counted. Its energy hasn't been tested against measurement."], "values": {"unscreened_plasma_energy_of_free_electrons_eV": 2.53, "least_unscreened_plasma_energy_over_polarisations_eV": 1.77, "polarisation_of_plasmon_and_onset": "along a", "lowest_plasmon_eV": 8.79, "interband_onset_eV": null, "reflectance_percent": {"450 nm": 51, "550 nm": 53, "633 nm": 55, "650 nm": 55}, "permittivity_at_633_nm": {"ε1": -0.23, "ε2": 19}, "interband_ε2": {"0.5 eV": 38, "0.75 eV": 42, "1 eV": 23, "1.25 eV": 19, "1.5 eV": 20, "2 eV": 18, "3 eV": 10, "5 eV": 4.5}, "plasmonic_quality_−ε1/ε2_at_633_nm": 0.01, "colour_CIELAB": {"L*": 78, "a*": 1, "b*": 3, "C*": 3}, "sunlight_absorbed_by_an_opaque_piece_percent": 47, "daylight_through_a_10_nm_film_percent": 28, "width_of_hyperbolic_range_eV": 0.0, "absorption_of_a_small_sphere_in_water_um2_per_um3": {"400 to 700 nm": 19, "700 to 1350 nm": 5.2}, "mean_interband_ε2_from_800_to_2500_nm": 28}, "structure": {"cell": {"a": 5.007, "b": 10.372, "c": 7.715}, "sites": [["Sr", "8f", 0, 0.1563, 0.4079], ["Ni", "4a", 0, 0, 0], ["Ni", "8e", 0.25, 0.42, 0.25]], "relaxed_in": "r²SCAN", "starting_structure": "a calculated one, made by putting other elements into a structure from the Materials Project or the Crystallography Open Database and relaxing it with the learned potential PET-OMat"}, "ground_state": {"method": "r²SCAN", "program": "dft", "energy_above_hull_meV_per_atom": 92, "magnetic_order": "none"}, "notes_on_the_results": {"notes": ["The free electrons' plasma energy is 2.53 eV (3.1 along a, 1.8 along b and 2.6 along c). The plasmon is given for light polarised along a, where the crystal conducts best. That polarisation's ε₁ first rises through zero at 0.46 eV, but with an ε₂ of 69 that is too damped to count as a plasmon. The lowest zero that is sharp, or has little loss, is the plasmon at 8.79 eV.", "For light polarised along a, the ε₂ of the transitions between bands is already over 1 at 0.3 eV, the lowest energy that is looked at, so no onset is given. A clear window, in which it stays under 1 just above the plasmon, is looked for only where the plasmon lies under 5 eV.", "At 633 nm, by axis, ε is −5.3 + 16i along a, 9.3 + 19i along b and −4.6 + 22i along c. Depending on the polarisation, it reflects 58% along a, 48% along b and 59% along c, a contrast of 12 points by the unrounded values.", "The absorption of a small sphere of it in water has no strong, clear peak between 0.5 and 5 eV, but rises to 116 μm² per μm³ by 5 eV. The sphere's plasmon needs ε₁ near −3.5 and a small ε₂.", "From 0.65 eV to 3.37 eV, ε₁ is negative for one polarisation and positive for another, and that is the widest of several such stretches. But to count as hyperbolic it has to be larger in size than ε₂ in both, and no such range is 0.05 eV wide. Within that stretch it comes nearest at 0.96 eV, where ε is −19 + 34i along a, 12 + 11i along b and −6.8 + 35i along c.", "The remaining notes are on the crystal's structure and ground state.", "The crystal lies 92 meV per atom above another structure of this formula, one from OQMD in space group P-3m1."]}, "run_times": {"this_property": ["r²SCAN single point with independent-particle optics (10 atoms, 400 k-points, 200-point k-mesh for the optics, 184 bands, k·p interpolation between the k-points): 3.2 min on 4 vCPUs (AMD EPYC)."]}}